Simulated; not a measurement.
{"formula": "Y4MgZn2Al", "space_group": "R-3m", "property": "electric field gradients and quadrupole couplings", "method": {"name": "r²SCAN", "program": "dft", "known_error": "In our tests on 74 crystals, 83 quadrupole couplings of various elements lay typically 10% from the measured ones, and within 25% four times in five, though small ones can be far off."}, "notes": ["The gradients are for atoms at rest. Vzz is the tensor's principal value of largest size. A coupling is the size of eQVzz/h, for the isotope's tabulated quadrupole moment Q (Stone, IAEA, INDC(NDS)-0833, 2021). A site's number counts its element's sites in the structure's order."], "caution": "Some of these results are doubtful; see the notes after them.", "structure": {"cell": {"a": 5.143, "c": 25.265}, "sites": [["Y", "6c", 0, 0, 0.1285], ["Y", "6c", 0, 0, 0.3789], ["Mg", "3a", 0, 0, 0], ["Zn", "6c", 0, 0, 0.2568], ["Al", "3b", 0, 0, 0.5]], "relaxed_in": "r²SCAN", "starting_structure": "a calculated one from the Alexandria database"}, "values": {"sites": {"Y1": {"Vzz_1e21_V_per_m2": 0.86, "asymmetry": 0.0}, "Y2": {"Vzz_1e21_V_per_m2": -1.02, "asymmetry": 0.0}, "Mg": {"Vzz_1e21_V_per_m2": -0.26, "asymmetry": 0.0, "isotope": "25Mg", "quadrupole_coupling_size_MHz": 1.26, "highest_NQR_line_MHz": 0.378}, "Zn": {"Vzz_1e21_V_per_m2": 0.66, "asymmetry": 0.0, "isotope": "67Zn", "quadrupole_coupling_size_MHz": 1.95, "highest_NQR_line_MHz": 0.585}, "Al": {"Vzz_1e21_V_per_m2": 0.09, "asymmetry": 0.0, "Vzz_axis": "along c (towards a neighbouring Y)", "isotope": "27Al", "quadrupole_coupling_size_MHz": 0.314, "highest_NQR_line_MHz": 0.094}}}, "ground_state": {"method": "r²SCAN", "program": "dft", "energy_above_hull_meV_per_atom": 34, "magnetic_order": "none"}, "notes_on_the_results": {"notes": ["By Löwdin's projections, Al's p orbital along the axis of Vzz holds 0.94 electrons, and the two across it 0.94 each on average. These counts move charge from anions to cations, so they compare only between sites with like neighbours, and to about 0.03 electron. In our tests an imbalance of under 0.2 electron followed the gradient poorly.", "At Y1, Y2, Mg and Zn, a coarser mesh of k-points may change the gradient by up to a quarter, or by 0.04 × 10²¹ V/m² where it is small."]}, "run_times": {"this_property": ["r²SCAN single point with electric field gradients, 2 runs (8 atoms): 9 s (1,323 k-points) and 13 s (2,048 k-points) on 16 vCPUs (AMD EPYC).", "r²SCAN single point (8 atoms, 500 k-points): 17 s on 4 vCPUs (AMD EPYC).", "Together these used 7.0 vCPU-minutes."]}}